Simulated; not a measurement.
{"formula": "Y3Ru2Rh", "space_group": "P4/mmm", "property": "Mössbauer parameters", "of": {"nucleus": "99Ru"}, "method": {"name": "r²SCAN", "program": "dft", "known_error": "In our tests its isomer shifts missed 11 measured ones by 0.06 mm/s on average, of a range of 1.9."}, "notes": ["The parameters are for atoms at rest. Velocities are for the γ ray of 89.4 keV. The coupling is eQVzz, for the excited level's tabulated quadrupole moment Q of +231 mb (Stone, IAEA, INDC(NDS)-0833, 2021).", "The isomer shift is against Ru metal, from the density at the nucleus by a straight line that is fitted to the measured shifts of 11 sites. Four of those are complex ions, which we calculated in salts of our own choice. We haven't compared this nucleus's calculated couplings with measured ones."], "caution": "Some of these results are doubtful; see the notes after them.", "structure": {"cell": {"a": 3.403, "c": 10.167}, "sites": [["Y", "1a", 0, 0, 0], ["Y", "2g", 0, 0, 0.3304], ["Ru", "2h", 0.5, 0.5, 0.1683], ["Rh", "1d", 0.5, 0.5, 0.5]], "relaxed_in": "r²SCAN", "starting_structure": "a calculated one from the Alexandria database"}, "values": {"sites": {"Ru": {"isomer_shift_mm_per_s": -0.19, "quadrupole_coupling_mm_per_s": 0.08, "Vzz_1e21_V_per_m2": 1.07, "asymmetry": 0, "Vzz_axis": "along c"}}}, "ground_state": {"method": "r²SCAN", "program": "dft", "energy_above_hull_meV_per_atom": 12, "magnetic_order": "none"}, "notes_on_the_results": {"notes": ["At Ru, a coarser mesh of k-points changes the quadrupole coupling by 0.02 mm/s.", "By Löwdin's projections, Ru's d orbitals hold 7.57 electrons, and dxy + dx²−y² − (dxz + dyz)/2 − dz² is −0.01, with z along the axis of Vzz. These counts move charge from anions to cations, so they compare only between sites with like neighbours, and to about 0.03 electron. A positive imbalance makes Vzz more positive, but uneven p orbitals, which aren't counted, often outweigh it."]}, "run_times": {"this_property": ["r²SCAN single point with electric field gradients (6 atoms, 3,380 k-points): 11 s on 16 vCPUs (AMD EPYC).", "r²SCAN single point with electric field gradients (6 atoms, 1,568 k-points): 20 s on 4 vCPUs (AMD EPYC).", "r²SCAN single point (6 atoms, 726 k-points): 14 s on 4 vCPUs (AMD EPYC).", "Together these used 5.2 vCPU-minutes."]}}